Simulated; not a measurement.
{"property": "formation energy and charge levels of a defect in a 2D semiconductor or insulator", "host": "monolayer MoS₂ (2H)", "formula": "MoS2", "defect": "an adatom of Ga", "symbol": "Ga_ad", "series": ["Adatoms on monolayer MoS₂, with what is put in changing", "Monolayers with Ga as an adatom, with the host changing"], "method": "Plane-wave PAW DFT in our DFT code, on a free-standing monolayer that repeats only in its plane, with no symmetry and no vibrations. r²SCAN+rVV10 made 72 rough relaxations in a cell of 48 sites at one k-point, from different sites, remade bonds, random moves and net spins, and from the lowest neutral shapes among 120 relaxations in the learned potential PET-MAD and in another. r²SCAN+rVV10 relaxed the lowest few at each charge in the main cell of 108 sites at Γ, and HSE06, which has no dispersion here, relaxed the lowest few of those, and each charge's shape at the next. r²SCAN+rVV10 also tried HSE06's lowest. rev-vdW-DF2 relaxed only r²SCAN+rVV10's lowest, or failing that HSE06's. Each of these three functionals has its own lattice, which is held. Forces were brought under 0.025 eV/Å. The charges from −2 to +2 were tried. The screened hybrid is a single point on HSE06's structure. It is r²SCAN with a share of exact exchange that follows the sheet's calculated screening, from 6% at short range to 100% at long range. Spin–orbit coupling is only in the values that name it, which are single points with any moment along the normal. Each listed charge's lowest state in the main cell was tested by our DFT code's search for lower electronic states. A charged cell is corrected to a lone defect by our own form of the dielectric-slab correction (after Komsa and others, Phys. Rev. X 4, 031044), with r²SCAN+rVV10's static polarisabilities and the far atoms' potentials.", "lab_check_and_known_error": "This kind missed its lab check for levels, sites and ionisation energies, and passed it for the type of doping. The levels were measured by tunnelling in Mo and W dichalcogenides on substrates, while these sheets are free, and are themselves uncertain by 0.1 to 0.35 eV. With spin–orbit shifts added, HSE06's one-electron levels missed 21 measured depths by 0.30 eV on average (14% of the gap, against a mark of 10%), mostly by being shallower, and ordered 87% of clearly different pairs rightly. Its charge transition levels missed 12 by 0.29 eV (15%), the screened hybrid's by 0.27 (14%), and both ordered only 55% rightly. HSE06 had the measured type of doping in 24 of 26 cases, and the site, shape or spin in 10 of 14, some of them measured on thicker crystals, and two hosts' ionisation energies missed by 3% on average. Before doubtful measurements were set aside those were 25 of 29, 10 of 15 and, for three hosts, 6%. No formation energy was checked against a measurement. In r²SCAN+rVV10, and mostly in Mo and W dichalcogenides, a cell about twice as large moved formation energies and levels by 0.02 eV on average (under 1% of the mean energy or gap), though a shallow carrier's can move by 0.2. In that functional VASP repeated 49 formation energies to 0.02 eV on average (0.7% of their mean size), and 99 levels to under 0.01 eV (0.3% of the gap). In 59 cases from across this kind, a search with three times the starts found an HSE06 state that was over 0.1 eV lower (4% of a typical gap) at 10 of 195 charges, by up to 0.85 eV, though at none in a Mo or W dichalcogenide.", "definitions": "A defect counts as named while its guests stay near their sites and no other atom leaves its own by most of a bond. Other defects of the same atoms, such as swaps, weren't searched in full. Charge transition levels are thermodynamic, between the lowest shapes and spins found at each charge, and include the weakly screened energy of charging a sheet in vacuum. Of the band gaps, only the screened hybrid's and G₀W₀'s have that energy too, so a level just beyond another method's edge (a negative depth) can be inside a free sheet's gap. The screened hybrid's depths can be a few tenths of an eV too large, as its gap is mostly wider than G₀W₀'s and lacks spin–orbit coupling. A substrate or a dielectric would narrow the gap, and make donors and acceptors shallower. A carrier spreads over the cell if its mean weight on the outer half of the atoms is over 60% of that on all. A charge that is only such a carrier isn't counted, and a method that doesn't hold a charge has no value for its levels. A defect that is positive at mid-gap acts as a donor, and one that is negative as an acceptor, while a neutral one may still be a deep trap. There two charges are given where a level lies within 0.1 eV, and a neutral defect's spread carrier counts as given up. The screening length is 2π times the in-plane polarisability. One-electron levels are Kohn–Sham eigenvalues above that method's valence band, aligned by the far atoms with no charge correction. They're among the ten bands on either side of the last filled one, less those that spread over the cell. Without spin or spin–orbit coupling each holds two electrons. HSE06's solid reservoirs have r²SCAN+rVV10's cells, which are scaled to its own minimum unless they hold layers, chains or molecules. In a limit that is rich in one of the host's elements, the monolayer sets the other's, and no further compound is considered. A method in which the monolayer is unstable against its elements has no such limits. Heights count from the bent sheet, and nearest atoms are in Å from the defect's middle, with z along the normal. Moments are Hirshfeld's. A small v is a vacancy.", "notes": ["At the charge +2, r²SCAN+rVV10 didn't hold a further hole at the defect.", "At the charge -1, r²SCAN+rVV10 didn't hold a further electron at the defect.", "At the charge -2, r²SCAN+rVV10 didn't hold a further electron at the defect."], "host_values": {"lattice_constants_Å": {"HSE06": [3.15], "r²SCAN+rVV10": [3.172], "rev-vdW-DF2": [3.17]}, "bonds_in_HSE06_Å": {"Mo–S": [2.39]}, "band_gap_eV": {"HSE06": 2.22, "screened hybrid": 2.75, "r²SCAN+rVV10": 1.77, "rev-vdW-DF2": 1.73, "r²SCAN+rVV10 with spin–orbit coupling": 1.73, "G₀W₀ from r²SCAN, on HSE06's structure": 2.49}, "valence_band_from_the_vacuum_eV": {"HSE06": -6.38, "screened hybrid": -6.66, "r²SCAN+rVV10": -6.16, "rev-vdW-DF2": -6.16, "r²SCAN+rVV10 with spin–orbit coupling": -6.12}, "static_screening_length_in_r²SCAN+rVV10_Å": 42.2, "formation_energy_eV_per_formula_unit": {"HSE06": -2.92, "r²SCAN+rVV10": -2.78, "rev-vdW-DF2": -2.68}}, "formation_energy_when_neutral_eV": {"caution": "Some of these results are doubtful; see the notes after them.", "from solid Ga (Cmce)": {"HSE06": 1.5, "r²SCAN+rVV10": 1.52, "rev-vdW-DF2": 1.25}, "notes_on_the_results": {"caution": ["The defect overlaps its images, so this value depends on the cell's size. In r²SCAN+rVV10 it moves by +0.18 eV from Γ to the zone's boundary. In r²SCAN+rVV10 and rev-vdW-DF2 a carrier spreads over the cell, unlike in HSE06."]}}, "energy_released_as_the_free_neutral_atom_joins_the_sheet_eV": {"HSE06": 1.14, "r²SCAN+rVV10": 1.51, "rev-vdW-DF2": 1.42}, "charge_with_the_Fermi_level_at_mid_gap": {"HSE06": "+1", "screened hybrid": "+1", "r²SCAN+rVV10": "+1", "rev-vdW-DF2": "+1"}, "charges_stable_within_the_gap": {"HSE06": [1, 0], "screened hybrid": [1, 0]}, "charge_transition_levels": [{"transition": "(+1/0)", "caution": "Some of these results are doubtful; see the notes after them.", "from_the_vacuum_eV": {"HSE06": -4.67, "screened hybrid": -4.68, "r²SCAN+rVV10": -4.82, "rev-vdW-DF2": -4.83, "r²SCAN+rVV10 with spin–orbit coupling": -4.82}, "above_the_valence_band_eV": {"HSE06": 1.71, "screened hybrid": 1.98, "r²SCAN+rVV10": 1.34, "rev-vdW-DF2": 1.33, "r²SCAN+rVV10 with spin–orbit coupling": 1.31}, "below_the_conduction_band_eV": {"HSE06": 0.51, "screened hybrid": 0.78, "r²SCAN+rVV10": 0.42, "rev-vdW-DF2": 0.4, "r²SCAN+rVV10 with spin–orbit coupling": 0.42}, "notes_on_the_results": {"caution": ["The defect overlaps its images, so this value depends on the cell's size. In r²SCAN+rVV10 it moves by +0.18 eV from Γ to the zone's boundary. In r²SCAN+rVV10, rev-vdW-DF2 and r²SCAN+rVV10 with spin–orbit coupling a carrier spreads over the cell, unlike in HSE06."]}}], "agreement_of_the_methods": "HSE06, r²SCAN+rVV10 and rev-vdW-DF2 agree on the sign of the formation energy from the elements, and span 0.27 eV, or 18% of the largest. HSE06, screened hybrid, r²SCAN+rVV10 and rev-vdW-DF2 agree on its charge at mid-gap. From the vacuum, the 4 functionals' (+1/0) levels span 0.16 eV, or 7% of HSE06's gap.", "states": [{"charge": 1, "method": "HSE06", "net_spin_μB": 0, "structure": "One Ga lies 2.05 Å beyond the sheet's outer plane of atoms, in line with a site of Mo along the normal, with 3 S at 2.76 Å and 1 Mo at 3.58 Å.", "Bader_charges_e": ["Ga +0.76"], "one_electron_levels_in_the_gap_eV": {"HSE06": [], "r²SCAN+rVV10 with spin–orbit coupling": []}, "charge_correction_eV": 0.92, "nearest_atoms": ["Ga 0.00 0.00 3.63", "S 0.00 1.85 1.58", "S 1.60 -0.93 1.58", "S -1.60 -0.93 1.58", "Mo 0.00 0.00 0.04"], "next_states_found": [{"higher_by_eV": {"HSE06": 0.17}, "net_spin_μB": 0, "structure": "One Ga lies 2.16 Å beyond the sheet's outer plane of atoms, in a hollow, with 3 S at 2.83 Å."}]}, {"charge": 0, "method": "HSE06", "net_spin_μB": 1, "structure": "One Ga lies 1.96 Å beyond the sheet's outer plane of atoms, in line with a site of Mo along the normal, with 3 S at 2.70 Å and 1 Mo at 3.50 Å.", "largest_moments_μB": ["Mo 0.33", "Mo 0.08", "Mo 0.07", "Mo 0.07", "Mo 0.06", "Mo 0.06", "Mo 0.06"], "Bader_charges_e": ["Ga +0.70"], "one_electron_levels_in_the_gap_eV": {"HSE06": ["1.90: up, filled, 79% on Mo, 19% on S"], "r²SCAN+rVV10 with spin–orbit coupling": []}, "nearest_atoms": ["Ga 0.00 0.00 3.53", "S 0.00 1.85 1.56", "S 1.60 -0.93 1.57", "S -1.61 -0.93 1.57", "Mo 0.00 0.00 0.03"]}], "run_times": ["r²SCAN+rVV10 single point in our DFT code (48 atoms): 16 s on 4 vCPUs (AMD EPYC).", "r²SCAN+rVV10 rough relaxations of the search, up to eight in turn, in our DFT code, 15 runs (49 atoms): 127 to 12,414 s each on 4 vCPUs (AMD EPYC, Intel Xeon).", "relaxations with a learned potential, and not DFT (49 atoms): 7 s on one shared H100.", "relaxations with the learned potential PET-MAD, and not DFT (49 atoms): 116 s on 16 vCPUs (AMD EPYC).", "r²SCAN+rVV10 single point in our DFT code, 4 runs (108 to 109 atoms): 24 to 73 s each on 16 vCPUs (AMD EPYC).", "r²SCAN+rVV10 relaxation in our DFT code, 11 runs (109 atoms): 36 to 1,146 s each on 16 vCPUs (AMD EPYC, AMD EPYC 9755, Intel Xeon).", "HSE06 single point in our DFT code (108 atoms): 13 s on one H200.", "HSE06 relaxation in our DFT code, 3 runs (109 atoms): 10 to 21 s each on one H100.", "HSE06 search for a lower electronic state in our DFT code, 2 runs (109 atoms): 34 to 42 s each on one H100.", "r²SCAN+rVV10 search for a lower electronic state in our DFT code, 2 runs (109 atoms): 211 to 372 s each on 16 vCPUs (Intel Xeon).", "screened hybrid single point in our DFT code (108 atoms): 22 s on one H200.", "screened hybrid single point with a search for a lower electronic state in our DFT code, 2 runs (109 atoms): 28 to 93 s each on one H100.", "rev-vdW-DF2 single point in our DFT code (108 atoms): 21 s on 16 vCPUs (AMD EPYC).", "rev-vdW-DF2 relaxation with a search for a lower electronic state in our DFT code, 2 runs (109 atoms): 75 to 122 s each on 16 vCPUs (AMD EPYC, AMD EPYC 9755).", "r²SCAN+rVV10 spin–orbit single point in our DFT code (108 atoms): 10 s on one H200.", "r²SCAN+rVV10 spin–orbit single point with a search for a lower electronic state in our DFT code, 2 runs (109 atoms): 15 to 39 s each on one H100."]}